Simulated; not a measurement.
{"property": "hyperfine couplings of a paramagnetic defect, as ESR and ENDOR would see them", "host": "silicon", "formula": "Si", "defect": "S on a site of Si next to a vacancy of Si", "symbol": "S_Si–v_Si", "charge": 1, "spin_S": "1/2", "method": "Every coupling is calculated by DFT, and not measured, in the plane-wave PAW program VASP 6.6.1 (a patched build), with the tensors as in Szász, Hornos, Marsman and Gali (Phys. Rev. B 88, 075202). Each is under its method's name: the screened hybrid HSE06; DD-PBE0, an unscreened hybrid with a share of 1/ε∞ = 0.089 of exact exchange (with ε∞ from HSE06 in our DFT code); the meta-GGA r²SCAN; or the GGA PBEsol. With less exact exchange a trapped carrier tends to spread further. The cell has 216 sites, on r²SCAN's lattice from our DFT code, with the Γ point alone, a cutoff of 280 eV and the PAW files S_GW and Si_GW. The starting structure and the spin came from an earlier search over sites, shapes and spins, in r²SCAN and HSE06 in our DFT code. HSE06 relaxed it at that spin, aiming at forces under 0.05 eV/Å. Each method was then made self-consistent at that one structure and spin, from HSE06's orbitals. To show the one k-point's error, which is probably smaller in the hybrids, PBEsol was also run on a 2×2×2 Monkhorst–Pack mesh. It leaves out the frozen core's polarisation at S and Si. The calculation is scalar-relativistic, with no spin–orbit coupling, and so has no g shift and no orbital term. It has no vibrations either. Nuclear spins, moments and abundances are from EasySpin's table, after Stone (IAEA INDC(NDS)-0658 and 0650).", "lab_check": "For nuclei other than transition-metal guests' own, the method passed its check against 73 measured couplings of 45 centres: HSE06's median error in a coupling's size was 7%, with 65 within 30%. DD-PBE0's was 7%, r²SCAN's 10% and PBEsol's 19%. HSE06's median error in 16 measured quadrupole couplings' sizes was 8%, and 58 of 71 centres had the point group of their source's model. Signs weren't checked, and many of the measured values were read from abstracts or from others' tables. Another 8 measured centres have no finished calculation.", "known_error": "In tests in HSE06 on a few centres, the largest coupling of the atom with the most spin changed by up to 7% in a cell twice as large (5 centres, in SiC, AlN, Si₃N₄ and HfO₂), by up to 3% with a higher cutoff and finer grids (9 centres), and by under 1% when relaxed further (10). In the first two of those tests, weaker couplings changed by up to 11% and 6%. All of those were at the Γ point. For five more centres in smaller cells of InGaZnO₄, In₂O₃ and ZnO, three of them at a mean-value point, the higher cutoff and finer grids changed none by over 4%. In narrower gaps the spin reaches further, and the errors are larger: for Se⁺ in Si, in PBEsol, 512 sites on a mesh changed the nearest Si's coupling by about 20%, and a weaker one by over a factor of two. Each PAW file was tested on a few small radicals or free ions, against all-electron X2C in PySCF in the same functional, with the coupling's operator by our own code. Each isotope below has VASP's error in a for the worst test with s-like spin, and for the worst with pure p or d spin, whose a comes from polarisation alone, where there was such a test. Those errors are percentages of the all-electron HSE06 value, and a positive one lies on the side away from zero. With p or d spin, much of r²SCAN's and PBEsol's difference from HSE06 in a is this error in the core's treatment, so b and the atoms' spins compare the functionals more fairly. The field gradients weren't tested in that way. Quadrupole couplings of B, Zn, Ga, Ge and In may be somewhat off. Searching 61 defects again, with three times the random moves, found a lower state at 7 of their 183 stable charges (4%).", "definitions": "Couplings are for H = S·A·I, with the state's whole spin S, and include the sign of the isotope's magnetic moment. The isotropic part a is the contact term. The axial part b is half of the dipolar principal value of largest size, so an axial tensor has a + 2b along its axis and a − b across it. At g = 2, 28.0 MHz splits a line by 1 mT. Vzz is the electric field gradient's principal value of largest size, and η is |Vxx − Vyy|/|Vzz|. In the methods other than HSE06, b and Vzz are from the principal values whose axes lie nearest to HSE06's. An atom's spin is the net spin, in electrons, of all the space that is nearer to it than to any other atom, so a vacancy's is shared among its neighbours. The parts by angular momentum are those within its PAW sphere, which misses much of a diffuse orbital and can take in some of a neighbour's. Places are in Å from the defect's middle. They and the axes are in the Cartesian frame of the primitive cell below. A small v is a vacancy.", "structure_in_HSE06": {"in_words": "One S lies on a 4-fold site of Si, with 3 Si at 2.31 to 2.32 Å. A 4-fold site of Si is empty, 2.51 Å from the S.", "atoms_as_element_x_y_z_spin": ["S 0.72 0.72 -0.73 0.01", "Si -1.80 0.29 2.10 0.03", "Si 0.30 -1.80 2.10 0.03", "Si 2.03 -0.65 -2.04 0.00", "Si -0.65 2.03 -2.04 0.00", "Si 2.03 2.03 0.67 0.00", "Si -2.13 -2.13 -0.63 0.54"]}, "spin_on_all_atoms_by_element": {"HSE06": {"S": 0.01, "Si": 0.99}, "DD-PBE0": {"S": 0.01, "Si": 0.99}, "r²SCAN": {"S": 0.01, "Si": 0.99}, "PBEsol": {"S": 0.01, "Si": 0.99}, "PBEsol on the mesh": {"S": 0.01, "Si": 0.99}}, "isotopes": {"³³S": {"I": "3/2", "γ/2π_MHz/T": 3.272, "Q_barn": -0.0678, "natural_abundance_percent": 0.76, "tests_on_radicals": {"with s-like spin": {"all_electron_a_in_HSE06_MHz": 230, "VASP's_error_percent": {"HSE06": 1, "r²SCAN": -3, "PBEsol": 3}}, "with pure p spin": {"all_electron_a_in_HSE06_MHz": 34.3, "VASP's_error_percent": {"HSE06": -1, "r²SCAN": -18, "PBEsol": 18}}, "VASP's_error_in_b_in_HSE06_percent": 0}}, "²⁹Si": {"I": "1/2", "γ/2π_MHz/T": -8.465, "natural_abundance_percent": 4.6832, "tests_on_radicals": {"with s-like spin": {"all_electron_a_in_HSE06_MHz": -416, "VASP's_error_percent": {"HSE06": 1, "r²SCAN": -5, "PBEsol": 2}}, "with pure p spin": {"all_electron_a_in_HSE06_MHz": -145, "VASP's_error_percent": {"HSE06": 3, "r²SCAN": -15, "PBEsol": 8}}, "VASP's_error_in_b_in_HSE06_percent": -1}}}, "about_the_shells": "No symmetry was imposed on the runs. The approximate point group has those of the crystal's operations that keep the nearby atoms within 0.07 Å (0.2 Å in a flexible network, if its bonds match), and the main spins and their couplings within 15%, in HSE06 or on a mesh if one was run. Spins and tensors are averaged over it, since the supercell and its k-point often have less symmetry than the defect. Where they split like nuclei by more than that, the group found is too low. A shell is the nuclei of one element that lie about as far from the defect's middle and whose principal values match within about 5% of the largest, by symmetry or by chance. Its values are their mean, and its place, neighbours and axis are those of one of them. Only the defect's own atoms, those with the most spin and the most strongly coupled are given, and none that lies nearly as close to the defect's image in the next cell. The values are for one frozen structure, whose spin can be gathered on fewer atoms than ESR finds. A real centre that hops or tunnels between like distortions shows their average, and one on another of the host's sites may differ.", "approximate_point_group": "Cs", "shells": [{"nucleus": "³³S", "count": 1, "role": "the defect's own", "caution": "Some of these results are doubtful; see the notes after them.", "place_Å": "0.72 0.72 -0.73", "from_the_nearest_atom_with_the_most_spin_Å": 4.03, "neighbours": "3 Si at 2.31 to 2.32 Å", "spin_on_each_atom": {"HSE06": 0.008, "DD-PBE0": 0.008, "r²SCAN": 0.008, "PBEsol": 0.009, "PBEsol on the mesh": 0.008}, "spin_in_its_sphere_in_HSE06": {"p": 0.002}, "isotropic_a_MHz": {"HSE06": 1.77, "DD-PBE0": 2.63, "r²SCAN": 2.86, "PBEsol": 7.69, "PBEsol on the mesh": 3.0}, "axial_b_MHz": {"HSE06": 0.3, "DD-PBE0": 0.32, "r²SCAN": 0.31, "PBEsol": 0.34, "PBEsol on the mesh": 0.22}, "principal_values_in_HSE06_MHz": [2.37, 1.52, 1.41], "axis_of_b_in_HSE06": "0.69 0.69 0.21", "quadrupole_coupling_eQVzz/h_MHz": {"HSE06": 23.2, "DD-PBE0": 22.8, "r²SCAN": 22.6, "PBEsol": 21.9, "PBEsol on the mesh": 21.9}, "η_in_HSE06": 0.01, "notes_on_the_results": {"caution": ["Between the one k-point and the mesh, PBEsol differs by over a third in this shell's largest hyperfine coupling, so every method is rough there."]}}, {"nucleus": "²⁹Si", "count": 1, "role": "the one with the most spin in HSE06", "place_Å": "-2.13 -2.13 -0.63", "neighbours": "3 Si at 2.34 Å", "spin_on_each_atom": {"HSE06": 0.541, "DD-PBE0": 0.488, "r²SCAN": 0.525, "PBEsol": 0.389, "PBEsol on the mesh": 0.432}, "spin_in_its_sphere_in_HSE06": {"s": 0.036, "p": 0.179, "d": -0.002}, "isotropic_a_MHz": {"HSE06": -301, "DD-PBE0": -264, "r²SCAN": -328, "PBEsol": -224, "PBEsol on the mesh": -247}, "axial_b_MHz": {"HSE06": -57.1, "DD-PBE0": -52.0, "r²SCAN": -55.7, "PBEsol": -41.1, "PBEsol on the mesh": -45.4}, "principal_values_in_HSE06_MHz": [-415, -244, -244], "axis_of_b_in_HSE06": "0.58 0.58 0.58"}, {"nucleus": "²⁹Si", "count": 2, "place_Å": "0.30 -1.80 2.10", "from_the_nearest_atom_with_the_most_spin_Å": 3.66, "neighbours": "3 Si at 2.36 to 2.48 Å", "spin_on_each_atom": {"HSE06": 0.03, "DD-PBE0": 0.032, "r²SCAN": 0.029, "PBEsol": 0.035, "PBEsol on the mesh": 0.037}, "spin_in_its_sphere_in_HSE06": {"s": 0.004, "p": 0.004, "d": 0.002}, "isotropic_a_MHz": {"HSE06": -37.9, "DD-PBE0": -39.0, "r²SCAN": -45.3, "PBEsol": -41.9, "PBEsol on the mesh": -45.5}, "axial_b_MHz": {"HSE06": -2.38, "DD-PBE0": -2.46, "r²SCAN": -2.41, "PBEsol": -2.63, "PBEsol on the mesh": -2.38}, "principal_values_in_HSE06_MHz": [-42.6, -36.3, -34.6], "axis_of_b_in_HSE06": "0.69 -0.56 0.46"}, {"nucleus": "²⁹Si", "count": 2, "place_Å": "-4.81 -2.10 -3.37", "from_the_nearest_atom_with_the_most_spin_Å": 3.83, "neighbours": "4 Si at 2.35 to 2.36 Å", "spin_on_each_atom": {"HSE06": 0.037, "DD-PBE0": 0.037, "r²SCAN": 0.037, "PBEsol": 0.035, "PBEsol on the mesh": 0.038}, "spin_in_its_sphere_in_HSE06": {"s": 0.003, "p": 0.014, "d": 0.001}, "isotropic_a_MHz": {"HSE06": -27.6, "DD-PBE0": -25.7, "r²SCAN": -30.3, "PBEsol": -24.3, "PBEsol on the mesh": -27.0}, "axial_b_MHz": {"HSE06": -4.84, "DD-PBE0": -4.76, "r²SCAN": -4.87, "PBEsol": -4.18, "PBEsol on the mesh": -4.52}, "principal_values_in_HSE06_MHz": [-37.3, -23.2, -22.3], "axis_of_b_in_HSE06": "0.58 0.58 0.57"}, {"nucleus": "²⁹Si", "count": 1, "place_Å": "-4.82 -4.82 -0.63", "from_the_nearest_atom_with_the_most_spin_Å": 3.81, "neighbours": "4 Si at 2.35 to 2.36 Å", "spin_on_each_atom": {"HSE06": 0.036, "DD-PBE0": 0.037, "r²SCAN": 0.037, "PBEsol": 0.035, "PBEsol on the mesh": 0.037}, "spin_in_its_sphere_in_HSE06": {"s": 0.003, "p": 0.014, "d": 0.001}, "isotropic_a_MHz": {"HSE06": -25.7, "DD-PBE0": -23.1, "r²SCAN": -27.8, "PBEsol": -18.7, "PBEsol on the mesh": -24.6}, "axial_b_MHz": {"HSE06": -4.77, "DD-PBE0": -4.74, "r²SCAN": -4.8, "PBEsol": -4.28, "PBEsol on the mesh": -4.54}, "principal_values_in_HSE06_MHz": [-35.2, -21.4, -20.5], "axis_of_b_in_HSE06": "0.57 0.57 0.60"}, {"nucleus": "²⁹Si", "count": 2, "place_Å": "1.92 -0.70 3.44", "from_the_nearest_atom_with_the_most_spin_Å": 5.91, "neighbours": "4 Si at 2.34 to 2.38 Å", "spin_on_each_atom": {"HSE06": 0.025, "DD-PBE0": 0.025, "r²SCAN": 0.026, "PBEsol": 0.025, "PBEsol on the mesh": 0.026}, "spin_in_its_sphere_in_HSE06": {"s": 0.002, "p": 0.01}, "isotropic_a_MHz": {"PBEsol": -16.5, "PBEsol on the mesh": -24.1}, "axial_b_MHz": {"HSE06": -3.38, "DD-PBE0": -3.49, "r²SCAN": -3.53, "PBEsol": -3.53, "PBEsol on the mesh": -3.18}, "principal_values_in_HSE06_MHz": [-26.0, -16.0, -15.8], "axis_of_b_in_HSE06": "0.63 0.49 0.60"}, {"nucleus": "²⁹Si", "count": 2, "place_Å": "-6.17 -0.73 -4.72", "from_the_nearest_atom_with_the_most_spin_Å": 5.92, "neighbours": "4 Si at 2.35 to 2.36 Å", "spin_on_each_atom": {"HSE06": 0.016, "DD-PBE0": 0.016, "r²SCAN": 0.016, "PBEsol": 0.017, "PBEsol on the mesh": 0.017}, "spin_in_its_sphere_in_HSE06": {"s": 0.001, "p": 0.006}, "isotropic_a_MHz": {"HSE06": -11.1, "DD-PBE0": -11.1, "r²SCAN": -12.6, "PBEsol": -12.1, "PBEsol on the mesh": -14.3}, "axial_b_MHz": {"HSE06": -2.0, "DD-PBE0": -2.05, "r²SCAN": -2.05, "PBEsol": -1.98, "PBEsol on the mesh": -1.81}, "principal_values_in_HSE06_MHz": [-15.1, -9.32, -8.91], "axis_of_b_in_HSE06": "0.62 -0.48 0.62"}, {"nucleus": "²⁹Si", "count": 1, "place_Å": "-6.18 -6.18 0.73", "from_the_nearest_atom_with_the_most_spin_Å": 5.89, "neighbours": "4 Si at 2.35 to 2.36 Å", "spin_on_each_atom": {"HSE06": 0.015, "DD-PBE0": 0.015, "r²SCAN": 0.015, "PBEsol": 0.015, "PBEsol on the mesh": 0.016}, "spin_in_its_sphere_in_HSE06": {"s": 0.001, "p": 0.005}, "isotropic_a_MHz": {"HSE06": -11.4, "DD-PBE0": -11.6, "r²SCAN": -12.7, "PBEsol": -13.2, "PBEsol on the mesh": -12.5}, "axial_b_MHz": {"HSE06": -1.81, "DD-PBE0": -1.8, "r²SCAN": -1.8, "PBEsol": -1.58, "PBEsol on the mesh": -1.75}, "principal_values_in_HSE06_MHz": [-15.0, -9.76, -9.37], "axis_of_b_in_HSE06": "0.61 0.61 -0.49"}], "agreement_between_methods": {"about": "Each is against HSE06. The overlap is 1 − Σ|s − s′|/Σ(|s| + |s′|) over all atoms, and is 1 where their spins are the same. The counts and the mean are over the shells above that have a principal value of 5 MHz or more in HSE06, and the mean is of the changes' sizes, in the principal value whose axis lies nearest to that of HSE06's largest.", "DD-PBE0": {"overlap_of_the_atoms'_spins": 0.95, "shells_with_the_same_sign_of_a": "7 of 7", "same_strongest_shell": true, "mean_change_in_the_largest_principal_value_percent": 5}, "r²SCAN": {"overlap_of_the_atoms'_spins": 0.96, "shells_with_the_same_sign_of_a": "7 of 7", "same_strongest_shell": true, "mean_change_in_the_largest_principal_value_percent": 10}, "PBEsol": {"overlap_of_the_atoms'_spins": 0.84, "shells_with_the_same_sign_of_a": "7 of 7", "same_strongest_shell": true, "mean_change_in_the_largest_principal_value_percent": 14}}, "host_crystal": {"space_group": "Fd-3m", "primitive_cell_Å": ["0.0000 2.7221 -2.7221", "-2.7221 -2.7221 0.0000", "0.0000 2.7221 2.7221"], "supercell_matrix": [[-3, -6, -3], [-3, 0, 3], [-3, 0, -3]], "nearest_image_Å": 16.3}, "run_times": ["a rough start in PBEsol or PBEsol+U, an HSE06 relaxation, and the couplings in HSE06 and then in the three other methods, and in PBEsol on a mesh, in VASP (215 atoms): 2,811 s on 32 vCPUs (Intel Xeon)."]}